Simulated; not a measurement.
{"material": "amorphous Ta₀.₈La₀.₂O₁.₉₇N₀.₂₂ on monolayer WSe₂", "family": "amorphous insulators on monolayer channels", "design": {"channel": "WSe2", "host": "Ta", "guest": "La", "share": 0.2, "nitrogen": 0.1}, "what": "one periodic stack of amorphous Ta₀.₈La₀.₂O₁.₉₇N₀.₂₂ and monolayer WSe₂, with two interfaces", "formula": "La7Ta29W12H8N8O75Se24", "method": "A stack is periodic, with one perfect trigonal prismatic sheet of 12 formula units between the two faces of a film of the insulator. The film was melted and quenched alone by the learned potential PET-MAD, with every mass set to 25 u, and four hydrogens on each face, which extra anions balance (two H₂O in an oxide). Restraints kept it within 21 Å, the anions apart, and each hydrogen on an anion near its face. That potential, with D3's dispersion, laid the sheet on the film and set the stack's height. Then r²SCAN+rVV10 relaxed its atoms for up to about eight steps at Γ, and r²SCAN at one other k-point lined up the sheet and the film's middle by the potentials at their atoms. The insulator's edges are medians over 6 cells of the glass alone, which PET-MAD quenched and r²SCAN relaxed. They are from PBE0 with 1/ε∞ of exact exchange, in one snapshot of PET-MAD's zero-point and 300 K vibrations. The sheet is cut from the 2H crystal, as r²SCAN+rVV10 relaxes that. Its edges are the free sheet's in HSE06, each moved as spin–orbit coupling moves r²SCAN's. The code is our DFT code, but for the crystal, the spin–orbit shifts and the glass's ε∞, which are VASP's.", "check_against_measurements": {"summary": "This method failed its check, against 20 barriers for holes by photoemission on MoS₂ and WS₂ of one or more layers. A change of insulator was 1.31 eV off (root mean square), where 0.5 was allowed and predicting no change gives 1.28. The values were 1.0 eV off, and the worst, one each of TiO₂ and ZnO, 2.5 eV. Three changes of channel on silica were 0.95 eV off, against 0.57. Six conduction edges by internal photoemission were from 0.4 eV too low to 1.4 eV too high. These figures are from before hydrogen was tethered to the anions in the melt. The channel's gap, which the barrier for electrons subtracts, is unchecked, as are the density, the permittivity and the bonds.", "properties": {}}, "caveats": ["The barriers rest on the dipoles of the film's faces, which the potential and the assumed amount of hydrogen set, and the standard errors leave that out. The potential feels no long-range field, and nothing keeps a film unpolarised. So a stack's barriers are for the film's middle, between faces whose own can differ by 2 eV. An insulator that is grown on a sheet may meet it quite differently, and its screening of the sheet's gap isn't included.", "A stack has a gap if r²SCAN gives it over 0.3 eV at its one k-point. The others are averaged in, and the mean is unsound if they are the majority.", "By our own rule, a cell is partly crystallised if its cations' strongest Bragg peak is over half a perfect crystal's. Glassy ones have 0.15 to 0.4 of it, and some lie between.", "The hybrid's gaps of these glasses can miss those of real films by about 2 eV either way. Silica's is 9.9 eV against a measured 8.9 (Afanas'ev and Stesmans, 2000).", "The quick quench leaves defects in some films, such as molecules of water, or silicon with under four anions."], "this_stack": {"electron_barrier_ev": 0.57, "hole_barrier_ev": 2.558, "r2scan_gap_at_one_k_point_ev": 2.092}, "mean_of_all_stacks": {"electron_barrier_ev": 0.647, "hole_barrier_ev": 2.483, "percent_with_a_gap": 100.0}, "partly_crystallised": false, "strongest_bragg_peak_of_the_cations": 0.195, "closest_pair_across_without_hydrogen": {"atoms": "Se–O", "angstrom": 3.19}, "hydrogens_on_no_anion": 0, "oxygens_with_two_or_more_hydrogens": 2, "quench_ps": 14.7, "structure_from_learned_potential": {"lattice_angstrom": [[11.424, 0.0, 0.0], [-5.712, 9.894, 0.0], [0.0, 0.0, 26.829]], "sites_fractional": [["W", 0.1654, 0.6574, 0.0528], ["Se", 0.8354, 0.3277, 0.9907], ["Se", 0.8344, 0.3267, 0.115], ["W", 0.3348, 0.995, 0.0524], ["Se", 0.0004, 0.6597, 0.9911], ["Se", 0.0011, 0.6603, 0.1151], ["W", 0.168, 0.1605, 0.0528], ["Se", 0.8345, 0.8263, 0.9909], ["Se", 0.8342, 0.8268, 0.1151], ["W", 0.3341, 0.493, 0.0531], ["Se", 0.0016, 0.1604, 0.9908], ["Se", 0.001, 0.1597, 0.115], ["W", 0.5031, 0.8266, 0.0524], ["Se", 0.1677, 0.4927, 0.9908], ["Se", 0.1675, 0.493, 0.1152], ["W", 0.5012, 0.3267, 0.0529], ["Se", 0.1674, 0.9934, 0.9908], ["Se", 0.168, 0.9938, 0.1145], ["W", 0.6678, 0.6601, 0.0531], ["Se", 0.3348, 0.327, 0.9909], ["Se", 0.3345, 0.3266, 0.1151], ["W", 0.8348, 0.9932, 0.0529], ["Se", 0.501, 0.659, 0.9907], ["Se", 0.5013, 0.6604, 0.1149], ["W", 0.6683, 0.1608, 0.0527], ["Se", 0.3324, 0.825, 0.9915], ["Se", 0.3357, 0.8263, 0.1127], ["W", 0.8344, 0.4934, 0.0531], ["Se", 0.5017, 0.1605, 0.9905], ["Se", 0.5011, 0.1598, 0.1147], ["W", 0.0005, 0.8266, 0.053], ["Se", 0.6681, 0.4934, 0.991], ["Se", 0.6677, 0.4935, 0.1151], ["W", 0.0013, 0.3269, 0.053], ["Se", 0.6694, 0.9943, 0.9909], ["Se", 0.668, 0.9936, 0.1146], ["O", 0.2281, 0.5527, 0.6154], ["O", 0.7672, 0.6676, 0.5978], ["O", 0.2037, 0.6526, 0.3008], ["Ta", 0.9135, 0.1365, 0.565], ["O", 0.6174, 0.094, 0.6676], ["Ta", 0.8458, 0.0392, 0.7873], ["O", 0.1017, 0.6071, 0.8858], ["La", 0.0277, 0.56, 0.3625], ["Ta", 0.8859, 0.768, 0.3064], ["O", 0.9405, 0.6536, 0.7663], ["O", 0.1944, 0.7077, 0.7799], ["Ta", 0.901, 0.9458, 0.4766], ["O", 0.6702, 0.5257, 0.4479], ["O", 0.3029, 0.1229, 0.516], ["O", 0.4537, 0.6207, 0.4637], ["Ta", 0.4669, 0.0682, 0.6262], ["Ta", 0.9776, 0.8225, 0.751], ["La", 0.1863, 0.2945, 0.7568], ["Ta", 0.2477, 0.8291, 0.2827], ["Ta", 0.6291, 0.7348, 0.7082], ["O", 0.8788, 0.2087, 0.6293], ["O", 0.5523, 0.2773, 0.6341], ["Ta", 0.2237, 0.2304, 0.5285], ["Ta", 0.3222, 0.7138, 0.5621], ["O", 0.0663, 0.0002, 0.4397], ["Ta", 0.3647, 0.7099, 0.4506], ["O", 0.2284, 0.5939, 0.5116], ["O", 0.141, 0.7019, 0.5812], ["La", 0.7229, 0.3443, 0.4778], ["O", 0.3891, 0.274, 0.7223], ["N", 0.5255, 0.4878, 0.6451], ["O", 0.3565, 0.8691, 0.6158], ["O", 0.1513, 0.4699, 0.746], ["N", 0.6088, 0.3137, 0.3841], ["O", 0.8894, 0.3728, 0.7095], ["O", 0.0963, 0.2891, 0.5618], ["O", 0.5409, 0.1208, 0.461], ["O", 0.102, 0.2869, 0.3788], ["O", 0.6314, 0.4338, 0.5425], ["O", 0.9891, 0.9254, 0.3437], ["O", 0.173, 0.856, 0.5012], ["O", 0.0052, 0.173, 0.8117], ["Ta", 0.0127, 0.7394, 0.5303], ["O", 0.0252, 0.7415, 0.2861], ["Ta", 0.3863, 0.2884, 0.6516], ["O", 0.933, 0.5532, 0.5163], ["O", 0.2757, 0.3286, 0.4688], ["O", 0.6577, 0.2021, 0.8547], ["O", 0.2623, 0.3615, 0.6678], ["Ta", 0.5277, 0.4018, 0.7739], ["O", 0.9298, 0.0067, 0.6156], ["N", 0.5005, 0.8447, 0.4018], ["O", 0.4001, 0.0428, 0.8186], ["N", 0.0842, 0.652, 0.6814], ["O", 0.7343, 0.1479, 0.7715], ["O", 0.9058, 0.1175, 0.7191], ["O", 0.7223, 0.8176, 0.4453], ["O", 0.8125, 0.7485, 0.7041], ["La", 0.633, 0.6478, 0.5124], ["Ta", 0.38, 0.5409, 0.6377], ["Ta", 0.6754, 0.4704, 0.6085], ["N", 0.4046, 0.8493, 0.5084], ["O", 0.475, 0.9051, 0.7789], ["O", 0.4997, 0.0905, 0.56], ["O", 0.2507, 0.9562, 0.3287], ["N", 0.4294, 0.4557, 0.3686], ["O", 0.6587, 0.4304, 0.8254], ["Ta", 0.1606, 0.8078, 0.6457], ["N", 0.7704, 0.5849, 0.3358], ["Ta", 0.737, 0.3261, 0.8007], ["Ta", 0.8012, 0.192, 0.6926], ["O", 0.7992, 0.779, 0.2495], ["Ta", 0.6111, 0.4741, 0.3827], ["O", 0.3382, 0.3229, 0.5816], ["Ta", 0.5776, 0.0177, 0.8327], ["Ta", 0.6894, 0.9122, 0.392], ["O", 0.8508, 0.2444, 0.5352], ["O", 0.3747, 0.3555, 0.8099], ["Ta", 0.0425, 0.5448, 0.744], ["O", 0.8728, 0.0609, 0.4213], ["O", 0.6247, 0.3072, 0.7462], ["Ta", 0.1383, 0.9408, 0.3897], ["O", 0.3122, 0.092, 0.6346], ["Ta", 0.2714, 0.3111, 0.3971], ["O", 0.9233, 0.4399, 0.8035], ["O", 0.2401, 0.8715, 0.2151], ["O", 0.7935, 0.9804, 0.526], ["O", 0.6859, 0.8062, 0.3403], ["O", 0.0505, 0.7571, 0.397], ["O", 0.8262, 0.4609, 0.6221], ["Ta", 0.8764, 0.8344, 0.6361], ["La", 0.4947, 0.0756, 0.3702], ["O", 0.4594, 0.6611, 0.5778], ["O", 0.0483, 0.884, 0.6829], ["La", 0.4298, 0.6767, 0.3236], ["O", 0.6941, 0.8162, 0.6454], ["Ta", 0.3778, 0.0059, 0.4942], ["O", 0.3067, 0.9185, 0.6994], ["O", 0.7204, 0.0898, 0.3637], ["N", 0.8845, 0.7856, 0.5055], ["O", 0.5819, 0.5743, 0.7509], ["O", 0.0391, 0.0796, 0.5251], ["O", 0.9009, 0.3536, 0.4242], ["O", 0.4386, 0.6629, 0.6905], ["O", 0.1552, 0.9301, 0.7778], ["O", 0.8989, 0.9026, 0.7896], ["Ta", 0.9071, 0.233, 0.3808], ["O", 0.4275, 0.8894, 0.2953], ["Ta", 0.3005, 0.8895, 0.7672], ["O", 0.7225, 0.9867, 0.8436], ["O", 0.9315, 0.3376, 0.3264], ["O", 0.2346, 0.6134, 0.4018], ["O", 0.0241, 0.8205, 0.5979], ["O", 0.6809, 0.8794, 0.7473], ["O", 0.482, 0.9155, 0.8887], ["O", 0.5332, 0.6722, 0.2525], ["O", 0.307, 0.9695, 0.4253], ["La", 0.0035, 0.4505, 0.5829], ["O", 0.2739, 0.1591, 0.3797], ["H", 0.7596, 0.5181, 0.308], ["H", 0.5031, 0.6421, 0.219], ["H", 0.6981, 0.7458, 0.2492], ["H", 0.3023, 0.8857, 0.1883], ["H", 0.5221, 0.89, 0.9151], ["H", 0.0263, 0.5464, 0.865], ["H", 0.1715, 0.6579, 0.8618], ["H", 0.3605, 0.0872, 0.8366]]}, "structure_after_r2scan": {"lattice_angstrom": [[11.424, 0.0, 0.0], [-5.712, 9.894, 0.0], [0.0, 0.0, 26.829]], "sites_fractional": [["W", 0.1537, 0.6244, 0.0493], ["Se", 0.8229, 0.2936, 0.9871], ["Se", 0.8223, 0.2928, 0.1115], ["W", 0.3223, 0.9604, 0.0491], ["Se", 0.9883, 0.6258, 0.987], ["Se", 0.9886, 0.6263, 0.112], ["W", 0.1555, 0.1264, 0.0492], ["Se", 0.8225, 0.7927, 0.987], ["Se", 0.8227, 0.7929, 0.1118], ["W", 0.3218, 0.4596, 0.0494], ["Se", 0.9892, 0.1264, 0.9869], ["Se", 0.9895, 0.1262, 0.1118], ["W", 0.4901, 0.7932, 0.0493], ["Se", 0.1552, 0.4591, 0.987], ["Se", 0.1552, 0.4591, 0.1119], ["W", 0.4892, 0.2931, 0.0493], ["Se", 0.1555, 0.9595, 0.9869], ["Se", 0.155, 0.9599, 0.1113], ["W", 0.656, 0.6263, 0.0494], ["Se", 0.3225, 0.2934, 0.9871], ["Se", 0.3222, 0.2929, 0.1115], ["W", 0.8234, 0.9596, 0.0495], ["Se", 0.489, 0.6259, 0.9871], ["Se", 0.4892, 0.6263, 0.1116], ["W", 0.6555, 0.1265, 0.0492], ["Se", 0.3206, 0.7915, 0.9876], ["Se", 0.3225, 0.7921, 0.1103], ["W", 0.8224, 0.4601, 0.0495], ["Se", 0.4889, 0.1267, 0.9868], ["Se", 0.4892, 0.1263, 0.1115], ["W", 0.9889, 0.7925, 0.0493], ["Se", 0.6559, 0.4597, 0.987], ["Se", 0.6555, 0.4596, 0.1117], ["W", 0.9894, 0.2927, 0.0494], ["Se", 0.6575, 0.9602, 0.9875], ["Se", 0.6565, 0.9601, 0.1116], ["O", 0.227, 0.563, 0.6173], ["O", 0.7748, 0.6771, 0.5981], ["O", 0.2131, 0.6595, 0.2991], ["Ta", 0.9176, 0.1471, 0.5665], ["O", 0.6251, 0.1053, 0.6673], ["Ta", 0.8476, 0.0441, 0.7867], ["O", 0.1379, 0.6173, 0.8879], ["La", 0.0288, 0.5708, 0.3585], ["Ta", 0.8978, 0.7761, 0.3053], ["O", 0.938, 0.6575, 0.7719], ["O", 0.2031, 0.7161, 0.7833], ["Ta", 0.9053, 0.959, 0.4763], ["O", 0.6755, 0.5395, 0.4488], ["O", 0.3041, 0.1294, 0.5176], ["O", 0.4542, 0.6329, 0.4668], ["Ta", 0.4695, 0.08, 0.6282], ["Ta", 0.9787, 0.8248, 0.7515], ["La", 0.1955, 0.3081, 0.7602], ["Ta", 0.2545, 0.8374, 0.2826], ["Ta", 0.6289, 0.7353, 0.7097], ["O", 0.8921, 0.2325, 0.6318], ["O", 0.5538, 0.2886, 0.6367], ["Ta", 0.2256, 0.2379, 0.5286], ["Ta", 0.3218, 0.7281, 0.5651], ["O", 0.072, 0.0129, 0.4405], ["Ta", 0.3625, 0.7195, 0.454], ["O", 0.2253, 0.6086, 0.5133], ["O", 0.1386, 0.7118, 0.5854], ["La", 0.7224, 0.3565, 0.4764], ["O", 0.3906, 0.2855, 0.7231], ["N", 0.527, 0.5006, 0.6447], ["O", 0.3565, 0.8798, 0.6169], ["O", 0.1495, 0.4767, 0.7443], ["N", 0.6102, 0.3268, 0.3858], ["O", 0.8777, 0.383, 0.7189], ["O", 0.0988, 0.3008, 0.5604], ["O", 0.541, 0.1319, 0.4624], ["O", 0.107, 0.298, 0.3802], ["O", 0.6331, 0.4421, 0.544], ["O", 0.9962, 0.9384, 0.3425], ["O", 0.1734, 0.8626, 0.5035], ["O", 0.0089, 0.178, 0.8105], ["Ta", 0.0122, 0.7502, 0.5324], ["O", 0.0405, 0.7468, 0.2871], ["Ta", 0.3864, 0.2983, 0.6523], ["O", 0.9314, 0.5643, 0.5175], ["O", 0.283, 0.3372, 0.4693], ["O", 0.665, 0.215, 0.8518], ["O", 0.2643, 0.3718, 0.6689], ["Ta", 0.5322, 0.4045, 0.7763], ["O", 0.9254, 0.0167, 0.618], ["N", 0.5015, 0.8578, 0.4069], ["O", 0.3991, 0.0478, 0.8193], ["N", 0.0839, 0.6735, 0.6875], ["O", 0.7379, 0.1539, 0.7715], ["O", 0.902, 0.122, 0.7185], ["O", 0.7268, 0.8302, 0.4459], ["O", 0.814, 0.7501, 0.7044], ["La", 0.6383, 0.6601, 0.5136], ["Ta", 0.3794, 0.552, 0.6392], ["Ta", 0.6793, 0.4796, 0.6097], ["N", 0.408, 0.8611, 0.5112], ["O", 0.4835, 0.9236, 0.7762], ["O", 0.4987, 0.099, 0.5623], ["O", 0.2545, 0.9646, 0.3288], ["N", 0.4328, 0.4687, 0.3694], ["O", 0.6743, 0.443, 0.8236], ["Ta", 0.1617, 0.8232, 0.6479], ["N", 0.7756, 0.592, 0.3356], ["Ta", 0.7514, 0.3382, 0.798], ["Ta", 0.8053, 0.2062, 0.6932], ["O", 0.8185, 0.7903, 0.2511], ["Ta", 0.6165, 0.4884, 0.3834], ["O", 0.3368, 0.3295, 0.5824], ["Ta", 0.5832, 0.0301, 0.8317], ["Ta", 0.6888, 0.9261, 0.3942], ["O", 0.8501, 0.2515, 0.5373], ["O", 0.379, 0.3558, 0.813], ["Ta", 0.0477, 0.5589, 0.749], ["O", 0.8779, 0.0736, 0.422], ["O", 0.6206, 0.3069, 0.7472], ["Ta", 0.1388, 0.9512, 0.3885], ["O", 0.313, 0.104, 0.6354], ["Ta", 0.2758, 0.3193, 0.3975], ["O", 0.9383, 0.4527, 0.809], ["O", 0.2732, 0.8906, 0.216], ["O", 0.7987, 0.9925, 0.5266], ["O", 0.6719, 0.8171, 0.3419], ["O", 0.0512, 0.767, 0.3962], ["O", 0.8289, 0.4666, 0.6234], ["Ta", 0.878, 0.8444, 0.6377], ["La", 0.4914, 0.0843, 0.3708], ["O", 0.4574, 0.673, 0.5798], ["O", 0.0493, 0.9013, 0.6841], ["La", 0.4255, 0.6879, 0.3312], ["O", 0.693, 0.8178, 0.6469], ["Ta", 0.3778, 0.0146, 0.4946], ["O", 0.3153, 0.9373, 0.6994], ["O", 0.7217, 0.1045, 0.3665], ["N", 0.8876, 0.7969, 0.5048], ["O", 0.5825, 0.5757, 0.7521], ["O", 0.0409, 0.0873, 0.5271], ["O", 0.9064, 0.368, 0.4242], ["O", 0.4395, 0.6715, 0.6927], ["O", 0.1563, 0.9321, 0.7781], ["O", 0.904, 0.9095, 0.7889], ["Ta", 0.9119, 0.2454, 0.3815], ["O", 0.4327, 0.897, 0.3026], ["Ta", 0.305, 0.8982, 0.7671], ["O", 0.7263, 0.9958, 0.8429], ["O", 0.937, 0.3483, 0.3264], ["O", 0.2419, 0.6284, 0.401], ["O", 0.0283, 0.8384, 0.5991], ["O", 0.6828, 0.8798, 0.7492], ["O", 0.4831, 0.921, 0.8857], ["O", 0.5493, 0.686, 0.2513], ["O", 0.3061, 0.9747, 0.4268], ["La", 0.0062, 0.4603, 0.58], ["O", 0.2806, 0.1681, 0.3797], ["H", 0.7517, 0.5244, 0.3067], ["H", 0.5177, 0.6488, 0.2186], ["H", 0.6505, 0.732, 0.2508], ["H", 0.3117, 0.8902, 0.1838], ["H", 0.5207, 0.889, 0.9109], ["H", 0.0589, 0.5548, 0.869], ["H", 0.2034, 0.6671, 0.8623], ["H", 0.3537, 0.084, 0.8388]]}, "definitions": "The barrier for holes is the channel's valence edge less the insulator's, and that for electrons is the insulator's conduction edge less the channel's. By our own rule, the glass's valence edge passes over one filled level for every 20 anions, which in oxides usually puts it 0.2 to 0.7 eV under the highest, and with nitrogen can put it further. Its conduction edge passes over up to as many empty levels that are spread over fewer than ten atoms.", "run_times": ["r²SCAN and HSE06 on the channel in our DFT code, 2 runs (3 to 12 atoms): 24 to 45 s each on 16 vCPUs (AMD EPYC, Intel Xeon).", "melt, quench and vibrations of the glass with PET-MAD, 6 runs (96 atoms): 2,032 to 2,554 s each on 4 vCPUs (AMD EPYC).", "r²SCAN relaxation of the glass in our DFT code, 6 runs (96 atoms): 201 to 747 s each on 16 vCPUs (AMD EPYC, Intel Xeon).", "levels of the glass in our DFT code, once with HSE06 and twice with dielectric-dependent PBE0, 6 runs (96 atoms): 239 to 379 s each on 16 vCPUs (AMD EPYC, Intel Xeon).", "melt and quench of the film with PET-MAD, 16 runs (127 atoms): 1,803 to 2,802 s each on 4 vCPUs (AMD EPYC).", "relaxation of the sheet on the film with PET-MAD and D3, 16 runs (163 atoms): 360 to 1,049 s each on 4 vCPUs (AMD EPYC).", "r²SCAN+rVV10 relaxation of the stack in our DFT code, 16 runs (163 atoms): 88 to 225 s each on 16 vCPUs (AMD EPYC, Intel Xeon)."]}